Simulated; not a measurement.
{"title": "Selective deposition: Ta(NMe₂)₅ [pentakis(dimethylamido)tantalum] on a layer of the inhibitor Hacac [acetylacetone (enol)] on bare cubic TaN(100), distorted", "layer": {"each_molecule_binds_by": "Hacac → Hacac*", "molecules_in_the_full_cell": 4, "molecules_per_nm2": 2.6, "note": "The layer is taken as given here, whether or not it would form and last at a process's temperature."}, "notation": "A star marks what is bound to the surface, and an inhibitor's group is written as its formula in square brackets.", "series": [{"series": "Selective deposition: Ta(NMe₂)₅ [pentakis(dimethylamido)tantalum] on a layer of Hacac [acetylacetone (enol)] on each surface", "what_changes": "the surface"}, {"series": "Selective deposition: each precursor on a layer of Hacac [acetylacetone (enol)] on bare cubic TaN(100), distorted", "what_changes": "the precursor"}, {"series": "Selective deposition: Ta(NMe₂)₅ [pentakis(dimethylamido)tantalum] on a layer of each inhibitor on bare cubic TaN(100), distorted", "what_changes": "the inhibitor"}], "method": {"slab": "The slab was cut from the bulk crystal, with 3 atomic layers. The lowest is held at the bulk's places. The best arrangements from annealing with the learned potential PET-MAD-S were at most 0.01 eV lower in DFT. Learned potentials proposed the layer's packing. For this record DFT relaxed all but the 32 held atoms of the slab's 156 (Ta₄₈C₂₀H₃₂N₄₈O₈), in a periodic cell of 12.41 by 12.41 Å at 90° (1.54 nm²) that is 30 Å high. Those atoms and that height are the full layer's.", "dft": "Plane-wave PAW DFT, with a cutoff of 540 eV (around which the plane waves fade out), a 3×3 mesh of k-points centred on Γ, Gaussian smearing of 0.2 eV and a dipole correction. Each gas is one molecule in a box, at the same cutoff. Structures were converged on r²SCAN+rVV10's own forces, to 0.05 eV/Å, or at worst 0.1, unless a doubt says otherwise, by our optimiser, in which a learned potential only chooses the next point. Each energy is then a single point with a search for lower electronic states, magnetic ones included. The values in optB88-vdW and rev-vdW-DF2 are such single points on r²SCAN+rVV10's structures, and not those methods' own minima or saddles.", "search": "The structures were proposed by the potential PET-MAD (PET-MAD-S 1.6, learned from r²SCAN without spin), with D3(BJ) added. It would flatten this face, so its forces on the face's atoms were shifted to vanish at the clean slab's structure in DFT. For binding, the whole precursor was dropped on the layer from up to 28 starts, and the lowest were briefly annealed with the layer. A reaction's own start counts as bound too, unless the potential's way in to it has a hump that would hinder it. A lower start behind such a hump is noted, or listed as a reaction if it binds by over 1.8 eV. Each search's energies count from the lowest, in DFT, of a few forms of the layer alone, among them any lower one that it had itself made. These reactions were searched, unless a note says otherwise: the sort that is fastest on the clean face and up to two others, at the roomiest places that the layer leaves, and the likeliest of a few sorts of attack on the inhibitor. For each, the precursor was lowered into the layer from up to 28 starts, held with its bonds half made, and annealed. The lowest structures were climbed to saddles, or scanned along those bonds. Where the top was low, the precursor was also drawn back out by stages, to look for a higher point on its way in. DFT then converged the best path's top and its products, but didn't follow the path between them. A saddle has a negative curvature in DFT along the reacting bonds, and may have soft unstable motions besides. Where none was reached, the top is a structure that springs held, without the springs' energy, which can lie above or below the true saddle. Where the way in has a top too, the values are for the one whose free energy at 500 K is estimated to be higher, and each rate takes whichever is higher by its own method and temperature. A second learned potential also annealed some of the best structures, and its structure is used where DFT found that clearly lower. A lower pose or path, or another reaction altogether, may exist.", "states": "All of these are r²SCAN+rVV10's, unless a key names another method. An atom's number is its place in the cell, and a bonded neighbour is any atom within about 1.3 times the sum of the covalent radii, which at a saddle can be a mere contact. Energies count from the surface before the step, with any arriving gas far away. Atoms' moments are Hirshfeld's. The dipole is the whole cell's, and is positive where its positive end is on top. The room above a site is the mean distance to the inhibitors' nearest heavy atom from points 1.5, 3 and 4.5 Å above it, each counted up to 6 Å. Positions are those of the precursor and the atoms that hold it, with the vacuum along +z.", "rates": "Rates are by transition-state theory, from each named method's energies on r²SCAN+rVV10's structures, with a value for each temperature. The spread is the range of the methods' logarithms. rev-vdW-DF2 and optB88-vdW are close kin, so their agreement shows little. Gases are ideal, with their translation, rigid rotation, symmetry number and spin. Estimated vibrations come from a rule of ours, which turns a gas's rigid motions into soft vibrations and is fitted to calculated ones, so their prefactors are only typical ones. On 919 calculated states, most of them outside that fit, it misses the free energy's thermal part by 12% on average (about 13-fold in a rate at 280 °C), and by far more with bulky ligands, so it's shifted to match a like calculated state where there is one. For a bulky precursor that is bonded or reacting on an insulator's layer, that shift instead comes from fits of ours to how tightly its structure is held, made on about 4,000 calculated states. With each face left out in turn, they miss those states' thermal part by 5% on average (about threefold in a rate at 250 °C). They're less sure in the most crowded states, and at a top that is no saddle. On a conductor's layer the same fits are used, and are less sure, since they were made on insulators. They're corrected there by half of their mean miss on the clean face, for that precursor or else for others. Every site is taken to cover 0.2 nm², to match the calculated one, to ignore its neighbours and to trap each molecule that strikes it while it's empty. Desorption follows from that by detailed balance. “At once” marks a constant over kT/h, about 10¹³ s⁻¹, where this theory fails and no spread is given. A reaction's rate is how fast an unreacted site is converted for good, if that were its only reaction. A product can fall back until its by-product leaves, or until a further step uses it up, which is assumed to take a second. Only the time that a site spends unreacted is counted, so a rate can exceed that step's. The rate includes the wait for a molecule, so it can't exceed the collisions, and methods that all reach that limit may still differ on the barrier. Tunnelling, other conformers and a weakly bound molecule's free gliding are left out, so the spread isn't the whole error. These are single steps on an ideal face, and not rates of growth."}, "known_errors": ["This method's transition states missed our check against measurements: r²SCAN+rVV10 put 18 of 19, mostly of small molecules on silicon and metals, lower against the gas than experiments do, and was off by 0.38 eV on average (76% of their mean size, or 3.7 decades in a rate at 250 °C), and rev-vdW-DF2 by 0.30 eV (59%). A second check judged r²SCAN+rVV10's mean errors by pass marks that we fixed beforehand. Its measurements are mostly of small molecules, and its desorptions mostly of weakly bound ones, near 200 K. The 55 free-energy barriers to desorption from metals were 22% off, mostly too high, which passes, but is no better than guessing one value for all (rev-vdW-DF2 was 30% off, mostly too low, and misses). Without Au and Ag r²SCAN+rVV10's error is 32%, which would miss. The 31 on bare oxides and graphite were 18% off, which passes (rev-vdW-DF2 was 29% off, and misses). The 20 prefactors of desorption were 1.5 decades off, mostly too high, which only just passes, but is no better than guessing one value for all. The 16 free-energy barriers to a first reaction on metals were 26% off, mostly too low, which misses (rev-vdW-DF2 was 26% off, mostly too low, and misses). The 14 free-energy barriers to a layer's decomposition on metals were 51% off, mostly too high, which misses, and is no better than guessing one value for all (rev-vdW-DF2 was 50% off, and misses). The worst was four times too high, in a perfect layer that left its fragments no free site, and 3 more layers gave no value. The 10 chances that a precursor reacts at a collision were 4.2 decades off, too high in 8, which misses, and is no better than guessing one value for all (rev-vdW-DF2 was 4.0 decades off, too high in 8, and misses). About half of those references are our estimates from the dose that saturates a face, whereas the calculation is for its best site. The 12 chances that H₂ or CH₄ reacts at a collision with a metal were 1.6 decades off, too high in 12, which passes (rev-vdW-DF2 was 1.0 decades off, too high in 10, and passes). The 43 full layers' densities were 27% off, which misses. On metals the outcome was right for 42 of 43 molecules that react on heating, and 18 of 27 that leave whole, which misses. Another 5 of its slowest cases hadn't ended. No rate was checked for a precursor of Mo, Ru or Hf, on a native oxide, or for any precursor on a layer.", "The layer is one packing in a small periodic cell, on an ideal slab, and a missing molecule repeats in every cell. A real layer has a range of gaps, and boundaries and dirt, and can spread aside to make room. A co-reactant can also change it, as by hydrolysing a silane's remaining ligands. So these numbers don't say whether a real film grows. No barrier in a layer has been checked against a measurement.", "Forty cases on layers were searched again, from another seed and with twice the effort. In r²SCAN+rVV10, 76 bound states moved by 0.06 eV on average (5% of the binding), and three were lower by 0.2 to 0.9 eV. 126 reactions' tops moved by 0.15 eV (13% of their mean distance from the gas's level): 12 were lower by 0.2 to 1.3 eV, and 14 higher by 0.2 to 1.0. So the fastest rate at 250 °C moved over a hundredfold on 17 of 75 faces. Both searches share their potentials and their rules for sites, and can miss the same path.", "Outside the rates, energies are electronic ones, extrapolated to no smearing, with no zero-point, thermal or entropy terms and no spin–orbit coupling. They hold for this slab and coverage, and the slab's size wasn't varied for this case.", "These are calculated steps on ideal slabs, and no forecast of whether or where a film grows, even where the methods agree. A rule that we built on such steps called 22 of 50 published cases of selective deposition rightly (44%), where always saying “no selectivity” gets 25.", "The TaN(100) slab isn't in its lowest form. The values here count from the slab as it was prepared, unless they say otherwise. We didn't test whether a state has taken a lower form.", "Our TaN(100) has only three planes, which may be too few. "], "doubts": ["Real cubic TaN has vacancies. This perfect, thin slab distorts, which lifts one top N in four and lowers the energy by about 0.17 eV for each top Ta. That pattern is this cell's, not a measured one, and an adsorbate can change it."], "on_the_full_layer": {"the_layer_alone": {"room_above_the_roomiest_site_Å": 2.9, "moments_muB": {"cell": 0.16}, "work_function_eV": 3.16, "dipole_e_Å": 0.27}, "binding": {"value": {"quantity": "adsorption energy of the whole precursor, which is negative where it binds", "eV": {"r²SCAN+rVV10": -0.81, "optB88-vdW": -0.99, "rev-vdW-DF2": -0.66}, "agreement": "The slab's 3 methods with dispersion agree on the sign, and span 0.33 eV, or 41% of r²SCAN+rVV10's value."}, "held_by": "no bond or hydrogen bond, going by distances", "shortest_distances_Å": {"its Ta to an inhibitor's H": 3.26}, "height_of_its_Ta_above_the_undisturbed_layer's_highest_heavy_atom_Å": 2.9, "bader_charge_of_the_bound_molecule_e": 0.01, "notes": ["In optB88-vdW the atoms' moments differ much from r²SCAN+rVV10's in the bound precursor and the layer alone.", "In rev-vdW-DF2 the atoms' moments differ much from r²SCAN+rVV10's in the bound precursor and the layer alone."]}, "reactions": [{"sort": "scission of its Ta–NMe₂ bond", "equation": "Ta(NMe₂)₅ → Ta(NMe₂)₄* + NMe₂*"}, {"sort": "an attack at the inhibitor's own O–H", "equation": "[C₅H₇O₂]H* + Ta(NMe₂)₅ → [C₅H₇O₂]Ta(NMe₂)₄* + HNMe₂", "outcome": "Its products didn't keep their bonds as DFT relaxed them."}], "rates": {"celsius": [150, 250, 350], "gas_pressure_Pa": 10, "log10_collisions_with_a_site_per_second": [4.1, 4.1, 4.0], "the_whole_molecule": {"vibrations": "estimated", "entropy_of_adsorption_J_per_mol_K_at_250_C_and_1_bar": -226, "desorption": {"log10_prefactor_per_second_at_250_C": 19.6, "arrhenius_activation_energy_eV_at_250_C": {"r²SCAN+rVV10": 0.7, "optB88-vdW": 0.88}, "log10_rate_constant_per_second": {"r²SCAN+rVV10": [11.3, 12.9, "at once"], "rev-vdW-DF2": ["at once", "at once", "at once"], "optB88-vdW": [9.2, 11.2, 12.5]}}, "log10_share_of_sites_taken_if_it_did_not_react": {"r²SCAN+rVV10": [-7.2, -8.9, -10.0], "rev-vdW-DF2": [-9.0, -10.3, -11.2], "optB88-vdW": [-5.1, -7.1, -8.5], "spread": [3.9, 3.2, 2.7]}}, "reactions": [{"equation": "Ta(NMe₂)₅ → Ta(NMe₂)₄* + NMe₂*"}]}}, "on_the_layer_with_one_molecule_missing": {"the_layer_alone": {"room_above_the_roomiest_site_Å": 3.7, "moments_muB": {"cell": 0.66}, "work_function_eV": 3.13, "dipole_e_Å": 0.34}, "binding": {"value": {"quantity": "adsorption energy of the whole precursor, which is negative where it binds", "eV": {"r²SCAN+rVV10": -1.12, "optB88-vdW": -1.2, "rev-vdW-DF2": -0.8}, "agreement": "The slab's 3 methods with dispersion agree on the sign, and span 0.40 eV, or 36% of r²SCAN+rVV10's value."}, "held_by": "no bond or hydrogen bond, going by distances", "shortest_distances_Å": {"its H to the face's Ta": 2.43}, "height_of_its_Ta_above_the_undisturbed_layer's_highest_heavy_atom_Å": 1.4, "bader_charge_of_the_bound_molecule_e": 0.01, "notes": ["In optB88-vdW the atoms' moments differ much from r²SCAN+rVV10's in the bound precursor and the layer alone.", "In rev-vdW-DF2 the atoms' moments differ much from r²SCAN+rVV10's in the bound precursor and the layer alone."]}, "reactions": [{"sort": "scission of its Ta–NMe₂ bond", "equation": "Ta(NMe₂)₅ → Ta(NMe₂)₄* + NMe₂*", "outcome": "DFT converged a saddle. On the way in between the inhibitors, the potential found no hump that lay above both its own top of the reaction and a level 1.1 eV under the gas.", "doubts": ["Some of these results are doubtful; see the notes after them."], "values": [{"quantity": "energy of the saddle, from the layer and the gas apart", "eV": {"r²SCAN+rVV10": -0.06, "optB88-vdW": -0.04, "rev-vdW-DF2": 0.34}, "agreement": "The slab's 3 methods with dispersion disagree on the sign, and span 0.40 eV, about a value near zero."}, {"quantity": "barrier, from the bound precursor to the saddle", "eV": {"r²SCAN+rVV10": 1.06, "optB88-vdW": 1.16, "rev-vdW-DF2": 1.14}, "agreement": "The slab's 3 methods with dispersion span 0.10 eV, or 9% of r²SCAN+rVV10's value."}, {"quantity": "that top less the same reaction's on the clean face, each from its own reactants apart, in its own cell and at its own best site, which needn't be the same one", "eV": {"r²SCAN+rVV10": 2.67, "optB88-vdW": 2.3, "rev-vdW-DF2": 2.35}, "agreement": "The slab's 3 methods with dispersion agree on the sign, and span 0.37 eV, or 14% of r²SCAN+rVV10's value."}, {"quantity": "reaction energy with all the products on the surface, from the layer and the gas apart", "eV": {"r²SCAN+rVV10": -1.14, "optB88-vdW": -1.27, "rev-vdW-DF2": -0.87}, "agreement": "The slab's 3 methods with dispersion agree on the sign, and span 0.40 eV, or 35% of r²SCAN+rVV10's value."}], "notes": ["In optB88-vdW the atoms' moments differ much from r²SCAN+rVV10's in the reaction's top, the products on the surface and the layer alone.", "In rev-vdW-DF2 the atoms' moments differ much from r²SCAN+rVV10's in the reaction's top, the products on the surface and the layer alone."], "states": [{"state": "the reaction's top", "energy_eV": -0.06, "lengths_Å": {"Ta142–N171": 2.92, "N171–Ta70": 2.32}, "height_of_its_Ta_above_the_undisturbed_layer's_highest_heavy_atom_Å": 0.8, "bonded_neighbours_Å": {"Ta70": "N82 2.15, N81 2.17, N85 2.26, N86 2.29, N54 2.31, N171 2.32", "Ta142": "N153 1.97, N180 1.97, N144 2.00, N162 2.03", "N171": "C172 1.45, C170 1.45, Ta70 2.32"}, "bader_charges_e": {"Ta70": 2.05, "Ta142": 2.51, "N171": -1.18}, "moments_muB": {"cell": 0.89, "Ta70": 0.01, "Ta142": 0.08, "N171": 0.0}, "work_function_eV": 2.06, "dipole_e_Å": 1.25}, {"state": "the products on the surface", "energy_eV": -1.14, "lengths_Å": {"Ta142–N171": 7.27, "N171–Ta70": 2.04}, "height_of_its_Ta_above_the_undisturbed_layer's_highest_heavy_atom_Å": 1.9, "bonded_neighbours_Å": {"Ta70": "N171 2.04, N81 2.17, N82 2.20, N85 2.23, N86 2.27, N54 2.38", "Ta142": "N144 1.91, N153 1.95, N162 1.97, N180 1.98, C143 2.74", "N171": "C170 1.44, C172 1.45, Ta70 2.04"}, "bader_charges_e": {"Ta70": 2.17, "Ta142": 2.48, "N171": -1.2}, "moments_muB": {"cell": 1.05, "Ta70": 0.01, "Ta142": 0.16, "N171": 0.0}, "work_function_eV": 1.62, "dipole_e_Å": 1.63}], "notes_on_the_results": {"doubts": ["Its saddle wasn't followed down to the reactants and the products.", "Its product has a TaC₈H₂₄N₄ with no bond to the face or the layer. Whether that would stay wasn't calculated.", "The program warned of the electronic state or energy of the products on the surface (changed order)."]}}, {"sort": "an attack at the inhibitor's own O–H", "equation": "[C₅H₇O₂]H* + Ta(NMe₂)₅ → [C₅H₇O₂]Ta(NMe₂)₄* + HNMe₂", "outcome": "DFT converged a saddle. On the way in between the inhibitors, the potential found no hump that lay above both its own top of the reaction and a level 1.1 eV under the gas.", "doubts": ["Some of these results are doubtful; see the notes after them."], "values": [{"quantity": "energy of the saddle, from the layer and the gas apart", "eV": {"r²SCAN+rVV10": -0.83, "optB88-vdW": -0.91, "rev-vdW-DF2": -0.42}, "agreement": "The slab's 3 methods with dispersion agree on the sign, and span 0.49 eV, or 59% of r²SCAN+rVV10's value."}, {"quantity": "barrier, from the bound precursor to the saddle", "eV": {"r²SCAN+rVV10": 0.29, "optB88-vdW": 0.28, "rev-vdW-DF2": 0.37}, "agreement": "The slab's 3 methods with dispersion span 0.09 eV, or 31% of r²SCAN+rVV10's value."}, {"quantity": "reaction energy with all the products on the surface, from the layer and the gas apart", "eV": {"r²SCAN+rVV10": -0.91, "optB88-vdW": -0.89, "rev-vdW-DF2": -0.38}, "agreement": "The slab's 3 methods with dispersion agree on the sign, and span 0.53 eV, or 58% of r²SCAN+rVV10's value."}, {"quantity": "reaction energy with its last product in the gas, from the layer and the gas apart", "eV": {"r²SCAN+rVV10": -0.5, "optB88-vdW": -0.53, "rev-vdW-DF2": -0.11}, "agreement": "The slab's 3 methods with dispersion agree on the sign, and span 0.42 eV, or 84% of r²SCAN+rVV10's value."}], "notes": ["In optB88-vdW the atoms' moments differ much from r²SCAN+rVV10's in the reaction's top, the products on the surface, the surface without what leaves and the layer alone.", "In rev-vdW-DF2 the atoms' moments differ much from r²SCAN+rVV10's in the reaction's top, the products on the surface, the surface without what leaves and the layer alone."], "states": [{"state": "the reaction's top", "energy_eV": -0.83, "lengths_Å": {"H111–N144": 1.39, "Ta142–O103": 3.91, "O103–H111": 1.15, "Ta142–N144": 2.17}, "height_of_its_Ta_above_the_undisturbed_layer's_highest_heavy_atom_Å": 1.4, "bonded_neighbours_Å": {"O103": "H111 1.15, C101 1.47, Ta75 2.18", "H111": "O103 1.15", "Ta142": "N171 1.95, N162 2.02, N180 2.02, N153 2.06, N144 2.17", "N144": "C143 1.48, C145 1.48, Ta142 2.17"}, "bader_charges_e": {"O103": -1.17, "H111": 0.58, "Ta142": 2.63, "N144": -1.22}, "moments_muB": {"cell": 0.47, "O103": 0.0, "H111": 0.0, "Ta142": 0.0, "N144": 0.0}, "work_function_eV": 2.41, "dipole_e_Å": 0.94}, {"state": "the products on the surface", "energy_eV": -0.91, "lengths_Å": {"H111–N144": 1.02, "Ta142–O103": 2.03, "O103–H111": 2.24, "Ta142–N144": 2.42}, "height_of_its_Ta_above_the_undisturbed_layer's_highest_heavy_atom_Å": 0.5, "bonded_neighbours_Å": {"O103": "C101 1.43, Ta142 2.03", "H111": "N144 1.02", "Ta142": "N180 2.03, N171 2.04, N153 2.07, N162 2.09, N144 2.42, O103 2.03", "N144": "H111 1.02, C145 1.47, C143 1.47, Ta142 2.42"}, "bader_charges_e": {"O103": -1.2, "H111": 0.39, "Ta142": 2.74, "N144": -1.1}, "moments_muB": {"cell": 1.43, "O103": 0.0, "H111": 0.0, "Ta142": 0.0, "N144": 0.0}, "work_function_eV": 3.27, "dipole_e_Å": 0.2}, {"state": "the surface without what leaves", "energy_eV": -0.5, "lengths_Å": {"Ta142–O103": 2.21}, "height_of_its_Ta_above_the_undisturbed_layer's_highest_heavy_atom_Å": -0.1, "bonded_neighbours_Å": {"O103": "C101 1.50, Ta142 2.21, Ta75 2.33", "Ta142": "N180 1.95, N153 1.99, N171 2.02, N162 2.03, O103 2.21"}, "bader_charges_e": {"O103": -1.18, "Ta142": 2.65}, "moments_muB": {"cell": 0.11, "O103": 0.0, "Ta142": 0.0}, "work_function_eV": 2.52, "dipole_e_Å": 0.83}], "positions_Å": {"the reaction's top": "Ta75 10.84 -1.60 10.36; C101 8.60 -1.12 12.40; O103 10.04 -1.40 12.38; H111 10.42 -1.32 13.46; Ta142 10.14 -2.81 16.03; C143 11.16 0.10 15.15; N144 11.01 -1.31 14.72; C145 12.34 -1.66 14.16; H146 11.26 0.75 14.27; H147 10.32 0.44 15.75; H148 12.07 0.22 15.75; H149 12.26 -2.56 13.55; H150 13.09 -1.82 14.94; H151 12.69 -0.85 13.53; C152 8.48 -1.48 18.14; N153 8.92 -1.31 16.76; C154 8.15 -0.24 16.17; H155 8.66 -0.56 18.72; H156 9.02 -2.30 18.63; H157 7.41 -1.70 18.20; H158 8.45 -0.04 15.14; H159 8.25 0.69 16.74; H160 7.07 -0.47 16.16; C161 10.50 -4.70 13.63; N162 11.03 -4.20 14.87; C163 12.32 -4.82 15.16; H164 10.51 -5.80 13.58; H165 11.13 -4.36 12.77; H166 9.49 -4.34 13.45; H167 12.17 -5.87 15.45; H168 12.84 -4.30 15.97; H169 12.97 -4.84 14.27; C170 12.06 -2.02 18.11; N171 11.24 -3.11 17.61; C172 11.31 -4.30 18.42; H173 11.94 -1.13 17.48; H174 13.12 -2.30 18.12; H175 11.77 -1.75 19.13; H176 10.96 -4.10 19.44; H177 10.69 -5.09 17.99; H178 12.34 -4.67 18.49; C179 8.66 -5.50 16.01; N180 8.55 -4.05 16.14; C181 7.14 -3.71 16.15; H182 8.11 -5.99 16.83; H183 8.21 -5.87 15.07; H184 9.69 -5.83 16.04; H185 6.64 -4.07 15.23; H186 6.63 -4.19 16.99; H187 6.99 -2.64 16.21"}, "notes_on_the_results": {"doubts": ["Its saddle wasn't followed down to the reactants and the products.", "Bonds that the equation doesn't show have changed in the products on the surface (Ta75–O103 parted), and its energy includes that."]}}], "rates": {"celsius": [150, 250, 350], "gas_pressure_Pa": 10, "log10_collisions_with_a_site_per_second": [4.1, 4.1, 4.0], "the_whole_molecule": {"vibrations": "estimated", "entropy_of_adsorption_J_per_mol_K_at_250_C_and_1_bar": -226, "desorption": {"log10_prefactor_per_second_at_250_C": 19.6, "arrhenius_activation_energy_eV_at_250_C": {"r²SCAN+rVV10": 1.01, "rev-vdW-DF2": 0.69, "optB88-vdW": 1.08}, "log10_rate_constant_per_second": {"r²SCAN+rVV10": [7.6, 9.9, 11.5], "rev-vdW-DF2": [11.4, 13.0, "at once"], "optB88-vdW": [6.7, 9.2, 10.8], "spread": [4.7, 3.8, null]}}, "log10_share_of_sites_taken_if_it_did_not_react": {"r²SCAN+rVV10": [-3.5, -5.9, -7.4], "rev-vdW-DF2": [-7.3, -9.0, -10.1], "optB88-vdW": [-2.6, -5.1, -6.8], "spread": [4.7, 3.9, 3.3]}}, "reactions": [{"equation": "Ta(NMe₂)₅ → Ta(NMe₂)₄* + NMe₂*", "vibrations": "estimated", "over_its_transition_state_from_the_bound_molecule": {"log10_prefactor_per_second_at_250_C": 11.9, "log10_rate_constant_per_second": {"r²SCAN+rVV10": [-0.5, 1.8, 3.5], "rev-vdW-DF2": [-1.4, 1.1, 2.8], "optB88-vdW": [-1.7, 0.9, 2.7], "spread": [1.2, 0.9, 0.8]}}, "log10_rate_per_site_per_second_if_it_were_the_only_reaction": {"r²SCAN+rVV10": [-4.0, -4.0, -4.2], "rev-vdW-DF2": [-8.8, -7.9, -7.2], "optB88-vdW": [-4.3, -4.2, -4.2], "spread": [4.8, 3.9, 3.0]}}, {"equation": "[C₅H₇O₂]H* + Ta(NMe₂)₅ → [C₅H₇O₂]Ta(NMe₂)₄* + HNMe₂, where the inhibitor's group is in square brackets", "vibrations": "estimated", "over_its_transition_state_from_the_bound_molecule": {"log10_prefactor_per_second_at_250_C": 12.7, "arrhenius_activation_energy_eV_at_250_C": {"r²SCAN+rVV10": 0.17, "rev-vdW-DF2": 0.26, "optB88-vdW": 0.17}, "log10_rate_constant_per_second": {"r²SCAN+rVV10": [10.6, 11.0, 11.2], "rev-vdW-DF2": [9.6, 10.2, 10.6], "optB88-vdW": [10.7, 11.1, 11.3], "spread": [1.1, 0.9, 0.7]}}, "log10_reverse_rate_constant_per_second": {"r²SCAN+rVV10": ["at once", "at once", "at once"], "rev-vdW-DF2": ["at once", "at once", "at once"], "optB88-vdW": ["at once", "at once", "at once"]}, "desorption_of_its_by_product": "at once", "log10_chance_that_a_colliding_molecule_reacts_before_it_leaves": {"r²SCAN+rVV10": [-0.1, -1.3, -2.4], "rev-vdW-DF2": [-5.8, -6.3, -6.6], "optB88-vdW": [-0.2, -1.4, -2.5], "spread": [5.7, 5.0, 4.2]}, "log10_rate_per_site_per_second_if_it_were_the_only_reaction": {"r²SCAN+rVV10": [4.0, 2.8, 1.6], "rev-vdW-DF2": [-1.6, -2.2, -2.6], "optB88-vdW": [3.9, 2.6, 1.5], "spread": [5.6, 5.0, 4.2]}}]}}, "run_times": ["annealing of the layer with the learned potential PET-MAD and D3(BJ), 2 runs (141 to 156 atoms): 317 to 732 s each on 16 vCPUs (AMD EPYC).", "search for the precursor's poses on the layer with the learned potential PET-MAD and D3(BJ), 2 runs (187 to 202 atoms): 1,244 to 1,596 s each on 16 vCPUs (AMD EPYC, Intel Xeon).", "search for the precursor's reaction in the layer with the learned potential PET-MAD and D3(BJ), 4 runs (187 to 202 atoms): 3,329 to 4,506 s each on 16 vCPUs (AMD EPYC, Intel Xeon).", "r²SCAN+rVV10 relaxation of a molecule in the DFT code, with the learned potential PET-MAD choosing the steps (46 atoms): 51 s on 16 vCPUs (AMD EPYC).", "r²SCAN+rVV10 single point of a molecule in the DFT code, with a search for lower electronic states (46 atoms): 72 s on 16 vCPUs (Intel Xeon).", "r²SCAN+rVV10 relaxation, with the learned potential PET-MAD choosing the steps, 9 runs (177 to 202 atoms): 532 to 1,772 s each on 32 vCPUs (AMD EPYC, Intel Xeon).", "anneals by molecular dynamics, and relaxations with a learned potential, and not DFT, 6 runs (187 to 202 atoms): 52 to 151 s each on one shared H100.", "r²SCAN+rVV10 relaxation, with the learned potential PET-MAD choosing the steps, 4 runs (141 to 156 atoms): 218 to 1,824 s each on 16 vCPUs (AMD EPYC, Intel Xeon).", "r²SCAN+rVV10 single point, with a search for lower electronic states, 12 runs (141 to 202 atoms): 3,144 to 11,464 s each on 32 vCPUs (AMD EPYC, Intel Xeon).", "r²SCAN+rVV10 held relaxation, with the learned potential PET-MAD choosing the steps (202 atoms): 1,125 s on 32 vCPUs (AMD EPYC).", "r²SCAN+rVV10 search for a saddle in the DFT code, with the learned potential PET-MAD choosing the steps, 4 runs (187 to 202 atoms): 1,777 to 8,215 s each on 32 vCPUs (AMD EPYC, Intel Xeon).", "r²SCAN+rVV10 relaxation of a molecule in the DFT code, with the learned potential PET-MAD choosing the steps (10 atoms): 20 s on 8 vCPUs (AMD EPYC).", "r²SCAN+rVV10 single point of a molecule in the DFT code, with a search for lower electronic states (10 atoms): 21 s on 8 vCPUs (AMD EPYC).", "rev-vdW-DF2 single point, with a search for lower electronic states, 12 runs (141 to 202 atoms): 533 to 1,719 s each on 32 vCPUs (AMD EPYC, Intel Xeon).", "optB88-vdW single point, with a search for lower electronic states, 12 runs (141 to 202 atoms): 558 to 2,507 s each on 32 vCPUs (AMD EPYC, Intel Xeon).", "rev-vdW-DF2 single point of a molecule in the DFT code, with a search for lower electronic states (46 atoms): 85 s on 16 vCPUs (Intel Xeon).", "optB88-vdW single point of a molecule in the DFT code, with a search for lower electronic states (46 atoms): 144 s on 16 vCPUs (Intel Xeon).", "rev-vdW-DF2 single point of a molecule in the DFT code, with a search for lower electronic states (10 atoms): 14 s on 8 vCPUs (AMD EPYC).", "optB88-vdW single point of a molecule in the DFT code, with a search for lower electronic states (10 atoms): 15 s on 8 vCPUs (AMD EPYC)."]}